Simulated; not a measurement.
{"formula": "Ca2Cu17", "space_group": "R-3m", "property": "Bader charges", "method": {"name": "r²SCAN, with Bader's analysis of the density", "program": "our DFT code", "known_error": "In our tests on over 100 crystals, our DFT code's and VASP's mean charges of an element differed by 0.01 e in the median, and by about 0.3 e at most, in perchlorates, where our DFT code's match a calculation with all the electrons."}, "notes": ["Sites are numbered by element in the order of the structure's list, and are given only where an element's atoms differ by 0.05 e or more.", "A Bader charge is not an oxidation state: in a salt it's usually smaller, and in an alloy it also counts how the atoms share the space.", "Our own script averages the atoms' charges, and gives any maximum of the density on a bond between two like atoms of a non-metal or metalloid to those atoms.", "Electrons between the atoms, as in an electride, count as an atom's unless the density has a maximum there."], "structure": {"cell": {"a": 8.489, "c": 12.345}, "sites": [["Ca", "6c", 0, 0, 0.3425], ["Cu", "6c", 0, 0, 0.097], ["Cu", "9d", 0.5, 0, 0.5], ["Cu", "18f", 0.2933, 0, 0], ["Cu", "18h", 0.1646, 0.8354, 0.1782]], "relaxed_in": "r²SCAN", "starting_structure": "a calculated one from the Alexandria database"}, "values": {"mean_charges_e": {"Ca": 1.4, "Cu": -0.17}, "charges_of_unlike_sites_e": {"Cu1": -0.02, "Cu2": -0.17, "Cu3": -0.16, "Cu4": -0.22}, "mean_basin_volumes_Å3": {"Ca": 12.9, "Cu": 13.6}}, "ground_state": {"method": "r²SCAN", "program": "our DFT code", "energy_above_hull_meV_per_atom": 12, "magnetic_order": "none"}, "run_times": {"this_property": ["Our DFT code, r²SCAN single point with Bader charges (19 atoms, 400 k-points): 44 s on 16 vCPUs (Intel Xeon)."]}}